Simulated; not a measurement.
{"formula": "CaPd2Ga", "space_group": "R-3m", "property": "orbital make-up of the electronic states", "method": {"name": "r²SCAN, with Löwdin's projections of the states", "program": "our DFT code", "known_error": "In our tests on 61 crystals, our DFT code and VASP agreed within 0.05 eV on a centre and 1 point on a share nine times in ten, but another choice of orbitals often changes a share by 10 to 60% of itself, and typically moves a centre by 0.1 eV, or by 0.3 for an early metal's d and 0.7 for a metal's p."}, "notes": ["Our DFT code projects the states on free atoms' orbitals, made orthogonal by Löwdin's method, and our own script averages over energy, so counts and shares are approximate.", "A shell's centre is the mean energy of the middle 80% of its filled states, over all its element's atoms, and its marks are the means around their 10% and 90% points. Its count includes its share of the bonds, so a formally empty shell has one too.", "Energies are from the Fermi level, and states are counted down to −12 eV, or −17 for Ga 4s and Ga 4p. A shell may have gaps between its marks, so its centre is a mean and needn't be a level. Weight in a distant band can pull a mark far out, and the centre too.", "Densities of states are of both spins, and are converged to about 5%, except beside narrow peaks and in dips. Those at the Fermi level are averaged over about 0.1 eV, so beside a steep edge they take in its tail.", "The rest of the states lies in shells that aren't named, such as most elements' outer s, or in no orbital, as between the atoms. Most metals' empty p shells aren't projected on, so their neighbours' counts and shares take in part of that weight.", "The empty d shell of Ca is projected on for the shares, and not for the counts.", "The d shell of Ca is wide enough to take in part of the neighbours' states, so its weight at the Fermi level can be too high."], "values": {"filled_shells": {"Pd 4d": {"electrons_per_atom": 9.5, "centre_eV": -3.18, "lower_mark_eV": -4.6, "upper_mark_eV": -1.9}, "Ga 4s": {"electrons_per_atom": 1.3, "centre_eV": -6.7, "lower_mark_eV": -8.1, "upper_mark_eV": -1.6}, "Ga 4p": {"electrons_per_atom": 2.4, "centre_eV": -2.94, "lower_mark_eV": -5.0, "upper_mark_eV": -0.4}}, "states_at_the_fermi_level_per_eV_per_atom": 0.44, "mean_states_per_eV_per_atom_in_ranges_from_the_fermi_level": {"−1.5 to 0 eV": 0.34, "−0.3 to 0 eV": 0.42, "0 to 0.3 eV": 0.46, "0 to 1.5 eV": 0.43}, "shares_at_the_fermi_level_percent": {"Ga 4p": 34, "Pd 4d": 23, "Ca 3d": 17, "Ga 4s": 4, "the rest": 22}, "states_at_the_fermi_level_per_eV_per_atom_of_its_element": {"Ca 3d": 0.3, "Pd 4d": 0.2, "Ga 4s": 0.069, "Ga 4p": 0.59}}, "structure": {"cell": {"a": 4.365, "c": 14.443}, "sites": [["Ca", "3a", 0, 0, 0], ["Pd", "6c", 0, 0, 0.2044], ["Ga", "3b", 0, 0, 0.5]], "relaxed_in": "r²SCAN", "starting_structure": "a calculated one from the Alexandria database"}, "ground_state": {"method": "r²SCAN", "program": "our DFT code", "energy_above_hull_meV_per_atom": 82, "magnetic_order": "none"}, "notes_on_the_results": {"notes": ["Within 1.5 eV of the Fermi level the density of states, per eV and atom and averaged over about 0.1 eV, is highest (0.50) at +0.45 eV. Within 1.5 eV of the Fermi level it is lowest (0.24) at −0.70 eV.", "The remaining notes are on the crystal's structure and ground state.", "Another structure of this formula, one from Alexandria in space group P6_3/mmc, lies 29 meV per atom below the crystal."]}, "run_times": {"this_property": ["Our DFT code, r²SCAN single point with density of states, 2 runs (4 atoms, 10×10×10 k-mesh, 18×18×18 k-mesh for the density of states): 44 to 60 s each on 4 vCPUs (Intel Xeon).", "Of these, the runs added for the analysis of the shells (methods run: r²SCAN) used 2.9 vCPU-minutes.", "Of these, the runs added for the analysis of the Fermi level (methods run: r²SCAN) used 4.0 vCPU-minutes.", "A calculation may also rest on runs that weren't added for it."]}}